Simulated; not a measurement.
{"formula": "GdLuO3", "space_group": "Pnma", "property": "orbital make-up of the electronic states", "method": {"name": "r²SCAN, with Löwdin's projections of the states", "program": "our DFT code", "known_error": "In our tests on 61 crystals, our DFT code and VASP agreed within 0.05 eV on a centre and 1 point on a share nine times in ten, but another choice of orbitals often changes a share by 10 to 60% of itself, and typically moves a centre by 0.1 eV, or by 0.3 for an early metal's d and 0.7 for a metal's p."}, "notes": ["Our DFT code projects the states on free atoms' orbitals, made orthogonal by Löwdin's method, and our own script averages over energy, so counts and shares are approximate.", "A shell's centre is the mean energy of the middle 80% of its filled states, over all its element's atoms, and its marks are the means around their 10% and 90% points. Its count includes its share of the bonds, so a formally empty shell has one too.", "What a shell has below the lowest energy that is counted, as in the 2s bands of N, O and F, is left out, so its count can be short.", "r²SCAN puts Gd's filled 4f states about 3 eV too high, and its empty ones too low.", "Energies are from the valence-band top, and states are counted down to −12 eV. A shell may have gaps between its marks, so its centre is a mean and needn't be a level. Weight in a distant band can pull a mark far out, and the centre too.", "The shares of the highest filled and the lowest empty state are means over any states that are degenerate with them. Those within 0.3 eV can differ, since a flatter band nearby can outweigh that state.", "The rest of the states lies in shells that aren't named, such as most elements' outer s, or in no orbital, as between the atoms. Most metals' empty p shells aren't projected on, so their neighbours' counts and shares take in part of that weight.", "The d shells of Gd and Lu are wide enough to take in part of the neighbours' states, so their weight in the filled states can be too high.", "r²SCAN puts Lu's filled 4f levels too high, so their centre is too shallow, and their share of the highest filled states can be too high.", "These states are calculated without spin–orbit coupling, which would split Gd 4f and Lu 4f.", "The remaining notes are on the crystal's structure and ground state.", "The gap in r²SCAN is typically 20 to 30% too narrow, by our tests.", "r²SCAN can choose the wrong magnetic order, or give one to a crystal that really has none."], "caution": "The crystal's structure or ground state is in some doubt; see the notes after the results.", "values": {"filled_shells": {"Gd 5d": {"electrons_per_atom": 1.2, "centre_eV": -2.47, "lower_mark_eV": -3.6, "upper_mark_eV": -1.0}, "Gd 4f": {"electrons_per_atom": 7.1, "centre_eV": -2.71, "lower_mark_eV": -3.0, "upper_mark_eV": -2.0}, "Lu 5d": {"electrons_per_atom": 1.2, "centre_eV": -2.62, "lower_mark_eV": -3.6, "upper_mark_eV": -1.2}, "Lu 4f": {"electrons_per_atom": 14.0, "centre_eV": -1.42, "lower_mark_eV": -2.0, "upper_mark_eV": -0.8}, "O 2p": {"electrons_per_atom": 4.9, "centre_eV": -1.98, "lower_mark_eV": -3.4, "upper_mark_eV": -0.5}}, "shares_within_0.3_eV_of_the_valence_band_top_percent": {"O 2p": 64, "Lu 4f": 30, "Gd 4f": 1, "Gd 5d": 1, "Lu 5d": 1, "the rest": 2}, "shares_within_0.3_eV_of_the_conduction_band_bottom_percent": {"Gd 4f": 95, "Lu 5d": 1, "Gd 5d": 1, "O 2p": 1, "the rest": 1}, "shares_of_the_highest_filled_state_percent": {"O 2p": 73, "Lu 4f": 26, "the rest": 1}, "shares_of_the_lowest_empty_state_percent": {"Gd 4f": 88, "Lu 5d": 6, "Gd 5d": 4, "O 2p": 1, "the rest": 1}}, "structure": {"cell": {"a": 5.905, "b": 8.263, "c": 5.632}, "sites": [["Gd", "4c", 0.0563, 0.25, 0.4805], ["Lu", "4a", 0, 0, 0], ["O", "4c", 0.4319, 0.25, 0.6406], ["O", "8d", 0.191, 0.5742, 0.6874]], "relaxed_in": "r²SCAN", "starting_structure": "a calculated one from the Materials Project"}, "ground_state": {"method": "r²SCAN", "program": "our DFT code", "energy_above_hull_meV_per_atom": 46, "magnetic_order": "antiferromagnetic"}, "notes_on_the_results": {"notes": ["The remaining notes are on the crystal's structure and ground state.", "Another structure of this formula, one built by analogy with a form of GdErO₃, in space group C2, lies 35 meV per atom below the crystal."]}, "run_times": {"this_property": ["Our DFT code, r²SCAN single point with density of states (20 atoms, 75 k-points, 700-point k-mesh for the density of states, spin-polarised): 2.9 min on 16 vCPUs (AMD EPYC)."]}}